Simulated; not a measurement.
{"material": "TaGe₂ on AlGaN₂(10-10)", "family": "contacts to nitride semiconductors", "design": {"semiconductor": "AlGaN2", "face": "(10-10)", "contact": "TaGe2"}, "name": "TaGe₂ on AlGaN₂(10-10)", "semiconductor": "AlGaN2", "semiconductor_face": "(10-10)", "contact": "TaGe2", "contact_structure": "CrSi₂ type", "contact_space_group": "P6_222", "spin": "none, so any magnetic order is left out", "terminating_element": null, "segregated_element": null, "method": "Periodic cells of alternating semiconductor and contact, each with two interfaces and its own orientation of the contact, which takes the strain. The learned potential PET-MAD chose each cell's endings and arrangement. Our DFT code then relaxed all but the semiconductor's middle in r²SCAN (PAW, 480 eV). A barrier joins r²SCAN's Fermi level to the bulk's HSE06 band edges through the electrostatic potential in that middle, with spin–orbit coupling in the valence edge. It is the named face's, and the interface energy is the mean of that face's and the opposite one's. The interface energy is against the bulk semiconductor and the strained contact, whose strain energy is the learned potential's, at the chemical potentials given, which are in the middle of any range that is left free, and against the pure element for any added atoms. That with no reservoir has each cell at the potentials that favour it least, of those that the two crystals allow with the difference between the two mixed elements held as given. A relaxation has settled once its forces are under 0.12 eV/Å and the next step promises under 0.03 eV, or once they are under 0.35 eV/Å and two steps have gained under 0.03 eV.", "check_against_measurements": {"summary": "This method failed its comparison with measurements on such contacts. Against published electron barriers of 13 contacts on GaN and AlN, it was 1.16 eV off (root mean square), though studies of n-type and p-type layers differ by more than that among themselves. Within one study, the difference between two contacts was 1.00 eV off, which is worse than the 0.42 eV of predicting none. AlGaN₂, BN, most compounds and interface energies are unchecked. That comparison came before the search was made to favour stoichiometric faces, and a rerun of most of its cases was still worse than predicting none. The calculated gaps of GaN and AlN are 3.15 and 5.61 eV, against a measured 3.43 (Liu et al., MRS Proceedings) and 6.02 (Physical Review B 82, 075208, 2010). So these values are this method's, and aren't known to be a real contact's.", "properties": {}}, "notes": ["with one cell, the barrier is that of the arrangement found, and another search could give a different one", "this face is nonpolar, but the ordered crystal's two sides differ, so the barrier is one side's, and is rough, as the potential's slope in the semiconductor's middle is followed in a straight line to the face", "every interface is clean and at 0 K; the search lets the outer 3 to 4 Å of each crystal mix, which for a reactive metal can take up most or all of the contact, as that may be only 11 Å thick", "the search is short and can miss the lowest arrangement, and the barriers have no image lowering or band bending", "the k-mesh is shifted to leave out the zone's centre, so states at a band's very edge aren't sampled; a negative barrier means that the Fermi level lies in the band, and its size is rough", "VASP supplied the band edges' small steps from the k-mesh to the true extrema, and the spin–orbit shift", "the two mixed elements' chemical potentials differ as the energies of formation of AlN and GaN do, or as nearly as the contact allows", "in choosing the cells, any more or less N than a stoichiometric face has was priced at whichever end of the semiconductor's range of chemical potentials favours it least", "AlGaN₂ is an ordered crystal, which stands for the alloy with equal parts"], "electron_barrier_eV": 1.63, "hole_barrier_eV": 2.56, "hse06_band_gap_eV": 4.18, "interface_energy_J_per_m2": 1.33, "interface_energy_with_no_reservoir_J_per_m2": 1.67, "values_are": "means over the cells", "cells_without_a_result": 0, "barrier_standard_error_eV": 0.27, "barrier_standard_error_is": "from the 0.27 eV by which such a contact's cells usually scatter", "chemical_potentials_against_the_elements_eV": {"Al": -2.6, "Ga": -0.65, "N": -0.65, "Ta": -0.3, "Ge": -0.15}, "cells": [{"contact_face": "(10-10)", "contact_strains_percent": [2.6, -6.7], "area_angstrom2": 32.1, "formula": "Al18Ga20Ge15N39Ta10", "electron_barrier_eV": 1.63, "hole_barrier_eV": 2.56, "interface_energy_J_per_m2": 1.33, "rough_electron_barrier_at_the_opposite_face_eV": 1.46, "k_mesh": [6, 4, 1], "largest_force_eV_per_angstrom": 0.086, "relaxation_settled": true, "thickest_mixed_layer_angstrom": 0.0, "contact_atoms": 25, "contact_atoms_over_3.6_angstrom_from_the_semiconductors": 16, "structure_from_the_learned_potential": {"lattice_angstrom": [[0.0, 5.098, 0.0], [-6.291, 0.0, 0.0], [-2.422, 2.004, 39.726]], "species": ["Ge", "Ge", "Ta", "Ge", "Ge", "Ge", "Ta", "Ta", "Ta", "N", "Ga", "N", "N", "Ga", "N", "Al", "Al", "N", "N", "N", "Ga", "Ga", "N", "Al", "Al", "N", "N", "N", "Ga", "Ga", "Al", "N", "Al", "N", "Ga", "N", "Ga", "N", "Al", "N", "Al", "N", "Ga", "N", "Ga", "N", "Al", "N", "Al", "N", "Ga", "N", "Ga", "N", "Al", "N", "Al", "N", "Ga", "N", "Ga", "N", "Al", "N", "Al", "N", "Ga", "N", "Ga", "N", "Al", "Al", "N", "N", "N", "N", "Ga", "Ga", "Al", "Al", "N", "N", "N", "N", "Ga", "Ga", "Ge", "Ta", "Ge", "Ge", "Ta", "Ta", "Ge", "Ge", "Ge", "Ta", "Ge", "Ge", "Ge", "Ta", "Ta", "Ge"], "cartesian_positions_angstrom": [[-1.305, 4.697, -18.56], [-3.227, 2.467, -18.502], [-5.365, 3.815, -17.803], [-3.213, 0.163, -16.808], [-5.859, 1.364, -16.467], [-1.054, 3.451, -15.905], [-3.614, 2.688, -15.798], [-1.682, 0.909, -14.643], [-4.742, 0.105, -14.339], [-4.644, 3.221, -14.053], [-0.057, 2.613, -13.22], [-6.268, 0.595, -13.154], [-3.212, 0.518, -13.111], [-3.019, 2.555, -13.087], [-0.009, 3.209, -11.392], [-0.01, 5.102, -11.345], [-3.149, 5.082, -11.308], [-3.132, 3.198, -11.32], [-1.572, 0.572, -10.447], [-4.73, 0.568, -10.444], [-4.732, 2.527, -10.442], [-1.554, 2.529, -10.417], [-4.722, 3.204, -8.645], [-4.722, 5.099, -8.611], [-1.571, 5.099, -8.608], [-1.567, 3.206, -8.63], [-3.147, 0.578, -7.724], [-0.001, 0.58, -7.718], [-3.147, 2.542, -7.715], [-6.288, 2.542, -7.705], [-6.29, 0.008, -5.89], [-6.29, 3.213, -5.907], [-3.145, 0.008, -5.893], [-3.146, 3.212, -5.912], [-1.573, 2.55, -4.994], [-1.573, 0.584, -4.994], [-4.718, 2.55, -4.994], [-4.718, 0.584, -4.994], [-4.718, 0.012, -3.178], [-4.718, 3.217, -3.178], [-1.573, 0.012, -3.178], [-1.573, 3.217, -3.178], [-6.291, 2.55, -2.27], [-6.291, 0.584, -2.27], [-3.145, 2.55, -2.27], [-3.145, 0.584, -2.27], [-3.145, 0.012, -0.454], [-3.145, 3.217, -0.454], [-6.291, 0.012, -0.454], [-6.291, 3.217, -0.454], [-4.718, 2.55, 0.454], [-4.718, 0.584, 0.454], [-1.573, 2.55, 0.454], [-1.573, 0.584, 0.454], [-1.573, 0.012, 2.27], [-1.573, 3.217, 2.27], [-4.718, 0.012, 2.27], [-4.718, 3.217, 2.27], [-3.145, 2.55, 3.178], [-3.145, 0.584, 3.178], [-6.291, 2.55, 3.178], [-6.291, 0.584, 3.178], [-6.291, 0.012, 4.994], [-6.291, 3.217, 4.994], [-3.145, 0.012, 4.994], [-3.145, 3.217, 4.994], [-1.574, 2.552, 5.892], [-1.571, 0.588, 5.907], [-4.718, 2.552, 5.892], [-4.718, 0.588, 5.905], [-4.714, 5.107, 7.702], [-1.564, 5.108, 7.704], [-4.724, 3.214, 7.729], [-1.583, 3.215, 7.73], [-3.137, 0.582, 8.614], [-6.28, 0.584, 8.627], [-0.009, 2.546, 8.61], [-3.155, 2.543, 8.619], [-3.127, 5.099, 10.398], [-6.262, 5.101, 10.422], [-0.029, 3.224, 10.446], [-3.192, 3.214, 10.476], [-1.546, 0.617, 11.297], [-4.678, 0.568, 11.287], [-1.6, 2.637, 11.367], [-4.772, 2.521, 11.373], [-4.241, 0.129, 13.228], [-1.643, 0.702, 13.322], [-5.742, 2.297, 13.746], [-1.855, 3.292, 13.938], [-5.892, 4.615, 15.175], [-3.675, 1.957, 15.378], [-1.636, 0.68, 16.124], [-5.894, 2.087, 16.626], [-3.738, 4.463, 16.563], [-1.671, 3.262, 17.585], [-3.799, 1.913, 18.21], [-5.841, 4.508, 18.21], [-1.602, 0.735, 18.983], [-3.712, 4.476, 19.499], [-5.829, 2.018, 19.803], [-1.698, 3.288, 20.615]]}, "structure_relaxed_in_r2scan": {"lattice_angstrom": [[0.0, 5.098, 0.0], [-6.291, 0.0, 0.0], [-2.264, 1.966, 39.763]], "species": ["Ge", "Ge", "Ta", "Ge", "Ge", "Ge", "Ta", "Ta", "Ta", "N", "Ga", "N", "N", "Ga", "N", "Al", "Al", "N", "N", "N", "Ga", "Ga", "N", "Al", "Al", "N", "N", "N", "Ga", "Ga", "Al", "N", "Al", "N", "Ga", "N", "Ga", "N", "Al", "N", "Al", "N", "Ga", "N", "Ga", "N", "Al", "N", "Al", "N", "Ga", "N", "Ga", "N", "Al", "N", "Al", "N", "Ga", "N", "Ga", "N", "Al", "N", "Al", "N", "Ga", "N", "Ga", "N", "Al", "Al", "N", "N", "N", "N", "Ga", "Ga", "Al", "Al", "N", "N", "N", "N", "Ga", "Ga", "Ge", "Ta", "Ge", "Ge", "Ta", "Ta", "Ge", "Ge", "Ge", "Ta", "Ge", "Ge", "Ge", "Ta", "Ta", "Ge"], "cartesian_positions_angstrom": [[-1.467, 4.798, -18.603], [-3.351, 2.606, -18.507], [-5.481, 3.908, -17.822], [-3.327, 0.212, -16.764], [-5.856, 1.428, -16.467], [-1.108, 3.434, -15.859], [-3.666, 2.725, -15.796], [-1.616, 1.003, -14.707], [-4.658, 0.128, -14.269], [-4.626, 3.248, -14.025], [-0.086, 2.641, -13.261], [-6.269, 0.621, -13.178], [-3.202, 0.525, -13.052], [-2.974, 2.543, -13.102], [0.001, 3.218, -11.394], [-0.002, 5.112, -11.376], [-3.139, 5.072, -11.29], [-3.12, 3.189, -11.309], [-1.556, 0.577, -10.428], [-4.728, 0.572, -10.429], [-4.726, 2.529, -10.469], [-1.539, 2.534, -10.432], [-4.719, 3.202, -8.64], [-4.722, 5.098, -8.622], [-1.561, 5.099, -8.617], [-1.56, 3.205, -8.62], [-3.142, 0.577, -7.719], [0.005, 0.58, -7.706], [-3.144, 2.541, -7.728], [-6.281, 2.541, -7.714], [-6.29, 0.007, -5.897], [-6.289, 3.21, -5.899], [-3.145, 0.007, -5.904], [-3.146, 3.208, -5.908], [-1.573, 2.55, -4.994], [-1.573, 0.584, -4.994], [-4.718, 2.55, -4.994], [-4.718, 0.584, -4.994], [-4.718, 0.012, -3.178], [-4.718, 3.217, -3.178], [-1.573, 0.012, -3.178], [-1.573, 3.217, -3.178], [-6.291, 2.55, -2.27], [-6.291, 0.584, -2.27], [-3.145, 2.55, -2.27], [-3.145, 0.584, -2.27], [-3.145, 0.012, -0.454], [-3.145, 3.217, -0.454], [-6.291, 0.012, -0.454], [-6.291, 3.217, -0.454], [-4.718, 2.55, 0.454], [-4.718, 0.584, 0.454], [-1.573, 2.55, 0.454], [-1.573, 0.584, 0.454], [-1.573, 0.012, 2.27], [-1.573, 3.217, 2.27], [-4.718, 0.012, 2.27], [-4.718, 3.217, 2.27], [-3.145, 2.55, 3.178], [-3.145, 0.584, 3.178], [-6.291, 2.55, 3.178], [-6.291, 0.584, 3.178], [-6.291, 0.012, 4.994], [-6.291, 3.217, 4.994], [-3.145, 0.012, 4.994], [-3.145, 3.217, 4.994], [-1.576, 2.552, 5.906], [-1.571, 0.59, 5.894], [-4.718, 2.551, 5.905], [-4.718, 0.589, 5.894], [-4.716, 5.111, 7.711], [-1.567, 5.112, 7.71], [-4.727, 3.216, 7.719], [-1.591, 3.216, 7.723], [-3.137, 0.589, 8.599], [-6.285, 0.595, 8.61], [-0.014, 2.552, 8.624], [-3.163, 2.547, 8.644], [-3.138, 5.113, 10.41], [-6.252, 5.117, 10.431], [-0.039, 3.242, 10.427], [-3.212, 3.224, 10.472], [-1.547, 0.635, 11.279], [-4.675, 0.587, 11.259], [-1.611, 2.685, 11.384], [-4.803, 2.521, 11.414], [-4.196, 0.083, 13.268], [-1.621, 0.726, 13.295], [-5.715, 2.294, 13.776], [-1.835, 3.301, 13.909], [-5.871, 4.65, 15.2], [-3.678, 1.95, 15.384], [-1.628, 0.693, 16.143], [-5.865, 2.059, 16.704], [-3.716, 4.478, 16.581], [-1.652, 3.26, 17.613], [-3.761, 1.921, 18.216], [-5.81, 4.58, 18.198], [-1.614, 0.744, 18.926], [-3.683, 4.43, 19.56], [-5.842, 2.048, 19.704], [-1.64, 3.327, 20.661]]}}], "notes_on_the_results": {"notes": ["the search could add or remove atoms at the chemical potentials given, as if from a reservoir, and the interface energy includes what that gained; had the two crystals been their only source, with pure elements left over or the alloy's proportions shifted, the same cells would give 1.67 J/m², or less if those elements reacted in turn"]}, "run_times": ["structure search with the learned potential PET-MAD (102 atoms): 595 s on 16 vCPUs (AMD EPYC).", "r²SCAN relaxation in our DFT code (102 atoms): 139 s on 16 vCPUs (AMD EPYC).", "r²SCAN single point in our DFT code (102 atoms): 285 s on 16 vCPUs (AMD EPYC)."]}